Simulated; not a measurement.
{"formula": "Zr2Ag4Zn3", "space_group": "Fmmm", "property": "optical response and colour of a metal", "method": {"name": "r²SCAN", "program": "dft", "known_error": "In our tests on 21 metals, its reflectance near 633 nm missed the measured one by 4 percentage points in the median, but by 19 to 28 in copper, TiN and AuAl₂, and in an earlier test by 38 in VN."}, "notes": ["The spectrum is that of independent particles, without local fields or spin–orbit coupling. The free electrons' damping isn't calculated, but taken as 0.1 eV. The transitions between bands are smeared by 0.1 eV, and their lifetimes, which would smooth peaks and dips, are left out.", "A reflectance is a flat surface's at normal incidence, and the colour is that of its mirror reflection in daylight. They and ε are means over polarisations. The film is free-standing and has that mean ε, and the sunlight is AM1.5G. The sphere is far smaller than the wavelength, and a value for a range is a mean over photon energy.", "r²SCAN puts the filled d bands of Ag too high, so any transitions from them begin too low, in a true metal by some tenths of an eV.", "The lowest plasmon is taken as the first energy at which ε₁ rises through zero with an ε₂ under 2, or under 5 if that zero is sharp. The strongest peak of energy loss can lie far higher. Over 8 eV ε₁ often grazes zero, so the plasmon can be many eV wide, and another zero could have counted. Its energy hasn't been tested against measurement."], "values": {"unscreened_plasma_energy_of_free_electrons_eV": 3.42, "least_unscreened_plasma_energy_over_polarisations_eV": 3.36, "polarisation_of_plasmon_and_onset": "none, as they are those of the mean ε", "lowest_plasmon_eV": 11.68, "interband_onset_eV": null, "reflectance_percent": {"450 nm": 47, "550 nm": 54, "633 nm": 58, "650 nm": 60}, "permittivity_at_633_nm": {"ε1": -3.9, "ε2": 16}, "interband_ε2": {"0.5 eV": 81, "0.75 eV": 67, "1 eV": 39, "1.25 eV": 28, "1.5 eV": 27, "2 eV": 16, "3 eV": 11, "5 eV": 9.3}, "plasmonic_quality_−ε1/ε2_at_633_nm": 0.24, "colour_CIELAB": {"L*": 78, "a*": 1, "b*": 6, "C*": 6}, "sunlight_absorbed_by_an_opaque_piece_percent": 40, "daylight_through_a_10_nm_film_percent": 28, "width_of_hyperbolic_range_eV": 0.0, "absorption_of_a_small_sphere_in_water_um2_per_um3": {"400 to 700 nm": 19, "700 to 1350 nm": 4.8}, "mean_interband_ε2_from_800_to_2500_nm": 46}, "structure": {"cell": {"a": 5.006, "b": 8.999, "c": 13.497}, "sites": [["Zr", "8i", 0, 0, 0.3777], ["Ag", "16m", 0, 0.1573, 0.1736], ["Zn", "4a", 0, 0, 0], ["Zn", "8e", 0.25, 0.25, 0]], "relaxed_in": "r²SCAN", "starting_structure": "a guess, made by putting other elements into another crystal's structure, and relaxing or resizing it with learned potentials"}, "ground_state": {"method": "r²SCAN", "program": "dft", "energy_above_hull_meV_per_atom": 3, "magnetic_order": "none"}, "notes_on_the_results": {"notes": ["The free electrons' plasma energy is 3.42 eV (3.4 along a, 3.5 along b and 3.4 along c). The mean ε₁ first rises through zero at 3.51 eV, but with an ε₂ of 9.1 that is too damped to count as a plasmon. The lowest zero that is sharp, or has little loss, is the plasmon at 11.68 eV.", "Up to 8 eV, the mean ε₂ of the transitions between bands has a local peak of 11 at 4.8 eV. It is already over 1 at 0.3 eV, the lowest energy that is looked at, so no onset is given. A clear window, in which it stays under 1 just above the plasmon, is looked for only where the plasmon lies under 5 eV.", "At 633 nm, by axis, ε is −2.5 + 18i along a, −0.82 + 21i along b and −8.5 + 9.7i along c. Depending on the polarisation, it reflects 55% along a, 55% along b and 65% along c, a contrast of 10 points.", "The absorption of a small sphere of it in water has no strong, clear peak between 0.5 and 5 eV, but rises to 48 μm² per μm³ by 5 eV. The sphere's plasmon needs ε₁ near −3.5 and a small ε₂.", "From 2.76 eV to 4.38 eV, ε₁ is negative for one polarisation and positive for another, and that is the widest of several such stretches. But to count as hyperbolic it has to be larger in size than ε₂ in both, and no such range is 0.05 eV wide. Within that stretch it comes nearest at 4.04 eV, where ε is 0.51 + 8.6i along a, −1.9 + 7.2i along b and 2.5 + 10i along c."]}, "run_times": {"this_property": ["r²SCAN single point with independent-particle optics (9 atoms, 480 k-points, 240-point k-mesh for the optics, 126 bands, k·p interpolation between the k-points): 91 s on 4 vCPUs (AMD EPYC)."]}}